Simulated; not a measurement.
{"formula": "Ba2Nd2Fe4O11", "space_group": "Cmmm", "property": "effective masses", "method": {"name": "r²SCAN+U without spin–orbit coupling or phonons, as the bare bands' conductivity masses, averaged over each edge's carriers at 300 K", "program": "Our DFT code and BoltzTraP2 26.3.1", "known_error": "We have no test on magnets, whose masses depend strongly on the functional and the U."}, "notes": ["A carrier's mass is the harmonic mean over directions.", "The distance to the next band is the least at one k-point, among the states within 0.1 eV of the edge.", "Real 4f levels, which are left out, can lie within the gap, and then take the place of a band edge.", "The moments are held in their order, which a real crystal may have lost at 300 K. Another order, even of nearly the same energy, can halve or double a heavy mass.", "These masses can depend strongly on the U, and with the same U two codes differed by a quarter in one of our tests. Real carriers in such a crystal may hop as small polarons, which are left out.", "The remaining notes are on the crystal's structure and ground state.", "Nd is calculated as trivalent, with its 4f electrons held in the core, so their moment and levels are left out. Its PAW file is pslibrary's, regenerated with an added f projector that was set by agreement with VASP.", "In our tests on oxides, the gap in r²SCAN with a U missed measured ones by 0.5 eV on average, and was about as often too wide as too narrow.", "r²SCAN+U can choose the wrong magnetic order, or give one to a crystal that really has none."], "structure": {"cell": {"a": 7.988, "b": 15.589, "c": 3.906}, "sites": [["Ba", "4e", 0.25, 0.25, 0], ["Nd", "4g", 0.27, 0, 0], ["Fe", "4j", 0, 0.125, 0.5], ["Fe", "4j", 0, 0.3761, 0.5], ["O", "2c", 0.5, 0, 0.5], ["O", "4i", 0, 0.0922, 0], ["O", "4i", 0, 0.3817, 0], ["O", "4j", 0, 0.2473, 0.5], ["O", "8q", 0.2411, 0.1055, 0.5]], "relaxed_in": "r²SCAN+U (U = 2.5 eV on Fe)", "starting_structure": "a calculated one from the Materials Project"}, "values": {"electron_mass_mₑ": 2.1, "electron_masses_by_direction_mₑ": {"along b": 1.6, "along a": 2.4, "along c": 2.7}, "electron_density_of_states_mass_mₑ": 2.0, "effective_density_of_conduction_states_at_300_K_per_cm3": 7.1e+19, "distance_to_the_next_conduction_band_of_its_spin_eV": 0.18, "hole_mass_mₑ": 2.3, "hole_masses_by_direction_mₑ": {"along c": 1.5, "along a": 1.7, "along b": 36}, "hole_density_of_states_mass_mₑ": 5.6, "effective_density_of_valence_states_at_300_K_per_cm3": 3.4e+20, "distance_to_the_next_valence_band_of_its_spin_eV": 0.0}, "ground_state": {"method": "r²SCAN+U", "program": "our DFT code", "energy_above_hull_meV_per_atom": 2, "magnetic_order_without_4f_moments": "antiferromagnetic"}, "notes_on_the_results": {"notes": ["The magnetic cell is twice as large as the crystal's primitive cell. That folds the bands, so the next band can be the same one, brought from another wavevector."]}, "run_times": {"this_property": ["Our DFT code, r²SCAN+U single point with band energies, 9 runs (38 atoms, 75 k-points, spin-polarised): from 39 s (bands at 1 k-point) to 3.0 min (bands at 245 k-points) on 16 vCPUs (AMD EPYC), summing to 19 min.", "BoltzTraP2, band interpolation and Boltzmann transport (38 atoms, 26 bands, 443 irreducible k-points): 19 s on 4 vCPUs (AMD EPYC).", "Together these used 5.0 vCPU-hours."]}}